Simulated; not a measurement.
{"formula": "Rh2O3", "space_group": "R-3c", "property": "elastic stiffness", "method": {"name": "r²SCAN, from the stresses under strains of about 1% with the atoms relaxed, at 0 K", "program": "dft", "known_error": "In our tests of r²SCAN on semiconductors and insulators without moments, the bulk modulus was typically 6% from the measured one (167 crystals), and the shear modulus 4%, mostly too high (57)."}, "notes": ["The constants are the independent ones, in Voigt's notation, with x along a and y in the plane of a and b.", "The first three moduli are a polycrystal's, as Hill's means of Reuss's and Voigt's bounds, and they give the sound speeds and the Debye temperature. The hydrostatic bulk modulus is a single crystal's, in the limit of zero pressure. The minimum conductivity is Cahill's estimate of what vibrations alone would carry in the same solid fully disordered, at high temperature, and isn't the crystal's.", "An elastically stable crystal can still have unstable vibrations.", "The remaining notes are on the crystal's structure and ground state.", "A real form can lie above another if it is made at high pressure or temperature. DFT can also misrank two forms, as r²SCAN puts rutile above anatase, and hcp Co above bcc."], "caution": "The crystal's structure or ground state is in some doubt; see the notes after the results.", "structure": {"cell": {"a": 5.139, "c": 13.878}, "sites": [["Rh", "12c", 0, 0, 0.151], ["O", "18e", 0.2998, 0, 0.25]], "relaxed_in": "r²SCAN", "starting_structure": "a calculated one from the Materials Project"}, "values": {"bulk_modulus_GPa": 251, "shear_modulus_GPa": 112, "young_modulus_GPa": 293, "poisson_ratio": 0.31, "elastically_stable": true, "elastic_constants_GPa": {"C11": 388, "C12": 197, "C13": 196, "C33": 318, "C44": 168, "C14": -19.6}, "density_g_per_cm3": 7.97, "hydrostatic_bulk_modulus_GPa": 250, "bulk_modulus_bounds_GPa": [250, 253], "shear_modulus_bounds_GPa": [105, 120], "universal_anisotropy_index": 0.71, "bulk_over_shear_modulus": 2.24, "young_moduli_along_x_y_z_GPa": [241, 241, 186], "linear_compressibilities_along_x_y_z_per_TPa": [1.11, 1.11, 1.77], "longitudinal_sound_speed_km_per_s": 7.1, "transverse_sound_speed_km_per_s": 3.76, "mean_sound_speed_km_per_s": 4.2, "debye_temperature_K": 569, "minimum_lattice_thermal_conductivity_W_per_m_K": 1.7}, "measured": ["Measured: density 8.2 g/cm³ (rhombohedral)."], "ground_state": {"method": "r²SCAN", "program": "dft", "energy_above_hull_meV_per_atom": 7, "magnetic_order": "none"}, "notes_on_the_results": {"notes": ["The remaining notes are on the crystal's structure and ground state.", "The crystal lies 7 meV per atom above another structure of this formula, one from the Materials Project in space group Pbca.", "In our tests on compounds of Rh, Ir, Pd, Pt or Au with oxygen or a halogen, so narrow a gap in r²SCAN was typically 45 to 65% narrower than HSE06's, which may itself be too wide."]}, "run_times": {"this_property": ["r²SCAN relaxation in a fixed cell for the elastic constants, 4 runs (10 atoms, 448 k-points, 4 steps): 18 to 62 s each on 4 vCPUs (AMD EPYC), summing to 1.9 min."]}}